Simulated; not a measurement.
{"formula": "Mn5Fe4O12", "space_group": "P-1", "property": "relaxed structure and formation energy", "method": {"name": "r²SCAN+U (U = 1.7 eV on Mn and 2.5 eV on Fe)", "program": "dft", "known_error": "On oxides and halides with a U in our tests, it missed measured formation enthalpies by 0.03 eV per atom and volumes by 1% on average. Its competing phases and elements may have used any of our builds. Put on one zero, their energies agreed within 0.13 meV per atom in nine of ten, but about one magnetic run in fifty ended in another state."}, "notes": ["A learned potential took the relaxation's first steps, and DFT finished it. No distortion of lower symmetry was looked for, except any that an order of spins or orbitals brings, so the crystal may be unstable against one.", "The hull is built from a list of measured and predicted phases of these elements, in the same method. Most of those were relaxed by a learned potential and then loosely by DFT, which in a few left the potential's cell as it was.", "The energies of the metals with a U, and of O₂, F₂ and Cl₂, each have a shift that is fitted to measured formation enthalpies.", "A label such as Mn1 counts that element's sites, in the structure's order.", "The formation energy is relative to Mn's fitted energy, Fe's fitted energy and O₂'s fitted energy.", "In our tests on oxides, the gap in r²SCAN with a U missed measured ones by 0.5 eV on average, and was about as often too wide as too narrow.", "r²SCAN+U can choose the wrong magnetic order, or give one to a crystal that really has none."], "caution": "Some of these results are doubtful; see the notes after them.", "values": {"formation_energy_eV_per_atom": -1.896, "energy_above_hull_meV_per_atom": 8, "band_gap_eV": 0.88, "density_g_per_cm3": 4.9, "volume_Å3_per_atom": 11.15, "magnetic_order": "ferrimagnetic", "kind_of_order_is_decided_in_this_method": true, "net_moment_μB_per_formula_unit": 3.0, "dimensions_of_bonding": 3, "is_polar": false, "nearest_neighbours_Å": {"Mn–O": 1.94, "Fe–O": 1.99}, "neighbours": {"Mn1, Mn2 and Mn4": "6 O (4 at 1.94 to 1.97 and 2 at 2.21 to 2.24 Å) [MnO₆ octahedron, uneven bonds, angles 83 to 97°]", "Mn3, Mn5 and Mn6": "4 O at 2.00 to 2.05 Å [MnO₄ tetrahedron]", "Fe1, Fe2, Fe3, Fe4 and Fe5": "6 O at 1.99 to 2.09 Å [FeO₆ octahedron, angles 81 to 99°]", "O1, O2, O3, O4, O8, O9, O10 and O12": "2 Mn at 1.96 to 2.23 Å and 2 Fe at 1.99 to 2.09 Å", "O5 and O7": "3 Mn at 1.94 to 2.24 Å and 1 Fe at 2.00 Å", "O6 and O11": "1 Mn at 2.01 Å and 3 Fe at 2.04 Å"}, "shortest_distances_of_other_pairs_Å": {"Mn–Fe": 2.97, "Fe–Fe": 2.98, "Mn–Mn": 3.06}, "lowest_mixture_of_other_formulas": [{"formula": "MnFe2O4", "space_group": "Fd-3m", "share_of_atoms": 0.667, "formation_energy_eV_per_atom": -1.826}, {"formula": "Mn3O4", "space_group": "I4_1/amd", "share_of_atoms": 0.333, "formation_energy_eV_per_atom": -2.061}], "energy_above_that_mixture_meV_per_atom": 8}, "structure": {"cell": {"a": 5.953, "b": 6.068, "c": 14.787, "alpha": 91.75, "beta": 90.39, "gamma": 118.72}, "sites": [["Mn", "1a", 0, 0, 0], ["Mn", "1e", 0.5, 0.5, 0], ["Mn", "2i", 0.1622, 0.3368, 0.5415], ["Mn", "2i", 0.1677, 0.8356, 0.6668], ["Mn", "2i", 0.1728, 0.3344, 0.7907], ["Mn", "2i", 0.4957, 0.0054, 0.8754], ["Fe", "1c", 0, 0.5, 0], ["Fe", "1f", 0.5, 0, 0.5], ["Fe", "2i", 0.1664, 0.3303, 0.1665], ["Fe", "2i", 0.3319, 0.1641, 0.3334], ["Fe", "2i", 0.3323, 0.664, 0.3332], ["O", "2i", 0.0076, 0.0336, 0.2542], ["O", "2i", 0.0276, 0.4986, 0.2495], ["O", "2i", 0.1356, 0.8203, 0.9251], ["O", "2i", 0.1564, 0.332, 0.4034], ["O", "2i", 0.1857, 0.3574, 0.9277], ["O", "2i", 0.1944, 0.8549, 0.4108], ["O", "2i", 0.2966, 0.1562, 0.082], ["O", "2i", 0.3238, 0.6275, 0.0807], ["O", "2i", 0.3426, 0.7046, 0.5877], ["O", "2i", 0.3633, 0.1716, 0.5827], ["O", "2i", 0.4699, 0.4724, 0.2559], ["O", "2i", 0.4918, 0.0031, 0.7371]], "relaxed_in": "r²SCAN+U (U = 1.7 eV on Mn and 2.5 eV on Fe)", "before_relaxation": {"source": "a calculated one from the Materials Project", "space_group": "P-1", "cell": {"a": 6.077, "b": 6.171, "c": 15.049, "alpha": 91.4, "beta": 90.35, "gamma": 119}, "sites": [["Mn", "1a", 0, 0, 0], ["Mn", "1e", 0.5, 0.5, 0], ["Mn", "2i", 0.166, 0.3384, 0.5412], ["Mn", "2i", 0.1666, 0.8335, 0.6661], ["Mn", "2i", 0.1681, 0.3298, 0.7906], ["Mn", "2i", 0.4976, 0.002, 0.8735], ["Fe", "1c", 0, 0.5, 0], ["Fe", "1f", 0.5, 0, 0.5], ["Fe", "2i", 0.1682, 0.3365, 0.1674], ["Fe", "2i", 0.3323, 0.166, 0.334], ["Fe", "2i", 0.3332, 0.6665, 0.3344], ["O", "2i", 0.012, 0.0415, 0.2555], ["O", "2i", 0.032, 0.5005, 0.2513], ["O", "2i", 0.1309, 0.8133, 0.9234], ["O", "2i", 0.1626, 0.3365, 0.4027], ["O", "2i", 0.1873, 0.3591, 0.9284], ["O", "2i", 0.2, 0.8573, 0.4109], ["O", "2i", 0.2922, 0.1571, 0.0826], ["O", "2i", 0.3207, 0.6262, 0.0806], ["O", "2i", 0.3458, 0.7083, 0.588], ["O", "2i", 0.3649, 0.1675, 0.5829], ["O", "2i", 0.4652, 0.4748, 0.2574], ["O", "2i", 0.4965, 0.0035, 0.7347]]}}, "notes_on_the_results": {"notes": ["Through its 4 to 6 O, each Mn shares edges with 0 to 2 Mn and 0 to 6 Fe, and corners with 3 to 6 Mn (Mn–O–Mn 117 to 126°) and 0 to 9 Fe. Through its 6 O, Fe1 shares edges with 4 Mn and 2 Fe, and corners with 6 Mn. Through their 6 O, Fe2, Fe4 and Fe5 each share edges with 2 Mn and 4 Fe, and corners with 6 Mn. Through its 6 O, Fe3 shares edges with 3 Mn and 3 Fe, and corners with 6 Mn.", "No other structure of this formula was found to lie lower.", "Occupations of the d shells' natural orbitals, out of 1 for each spin, with U = 2.5 eV on Fe and 1.7 eV on Mn: Mn1, majority 1.00, 0.99 × 2, 0.98, 0.50 and minority 0.23, 0.15, 0.07, 0.06, 0.05; Mn2, majority 1.00, 0.99 × 2, 0.98, 0.51 and minority 0.23, 0.14, 0.07, 0.06, 0.05; Mn3, majority 0.99 × 2, 0.98, 0.97 × 2 and minority 0.09, 0.08 × 2, 0.04 × 2; Mn4, majority 1.00, 0.99 × 2, 0.97, 0.52 and minority 0.23, 0.15, 0.07, 0.06, 0.05. Other sites are left out.", "The electrons with a U may settle in several states, and this is the lowest that a search found in this cell.", "Whether the band gap is direct is left open, since the calculated cell is nearly 3 copies of a smaller one, whose bands it folds together."]}, "run_times": {"relaxation_and_ground_state": ["The learned potential PET-OMat, first guess at the structure, which DFT may not use (42 atoms): 14 s on 4 vCPUs (AMD EPYC).", "r²SCAN+U single point, 32 runs (42 atoms, spin-polarised): from 20 s (12 k-points, light settings) to 5.4 min (32 k-points, light settings) on 4 vCPUs, summing to 54 min.", "r²SCAN+U single point, 59 runs (42 atoms, spin-polarised): from 16 s (32 k-points, light settings) to 85 s (96 k-points) on 16 vCPUs, summing to 34 min.", "r²SCAN+U single point, 8 runs (spin-polarised, light settings): from 3 s (42 atoms, 32 k-points) to 5 s (84 atoms, 16 k-points) on one H100 GPU, summing to 30 s.", "r²SCAN+U search for the lowest filling of the orbitals (42 atoms, 9 k-points, spin-polarised, light settings): 81 s on 16 vCPUs (AMD EPYC).", "r²SCAN+U search for the lowest filling of the orbitals, 2 runs (42 atoms, 9 k-points, spin-polarised, light settings): 56 s to 5.8 min each on 4 vCPUs (Intel Xeon 6975P-C).", "r²SCAN+U relaxation, 3 runs (42 atoms, 40 k-points, spin-polarised): from 58 s (7 steps) to 4.2 min (11 steps) on 16 vCPUs (AMD EPYC), summing to 6.9 min.", "r²SCAN+U single point with band energies, 2 runs (42 atoms, 96 k-points, spin-polarised): 5 s (bands at 40 k-points) and 8 s (bands at 186 k-points) on one H100 GPU.", "Together these used 15 vCPU-hours and 44 s of an H100."]}}